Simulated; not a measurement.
{"formula": "NbVO4", "space_group": "Cmm2", "property": "altermagnetism and spin splitting", "method": {"name": "r²SCAN+U (U = 1 eV on V)", "program": "dft", "known_error": "Its classing of a given order agreed with a second analysis for all 137 antiferromagnets in our tests, so it is as sure as the calculated order and structure."}, "notes": ["The remaining notes are on the crystal's structure and ground state.", "In our tests on oxides, the gap in r²SCAN with a U missed measured ones by 0.5 eV on average, and was about as often too wide as too narrow.", "r²SCAN+U can choose the wrong magnetic order, or give one to a crystal that really has none."], "caution": "The crystal's structure or ground state is in some doubt; see the notes after the results.", "values": {"is_altermagnet": false, "largest_spin_moment_within_a_sphere_μB": 1.51}, "structure": {"cell": {"a": 6.504, "b": 6.677, "c": 3.077}, "sites": [["Nb", "2a", 0, 0, 0], ["V", "2b", 0, 0.5, 0.4561], ["O", "4d", 0.3003, 0, 0.9463], ["O", "4e", 0, 0.1953, 0.4558]], "relaxed_in": "r²SCAN+U (U = 1 eV on V)", "starting_structure": "a calculated one from the Materials Project"}, "ground_state": {"method": "r²SCAN+U", "program": "dft", "energy_above_hull_meV_per_atom": 34, "magnetic_order": "antiferromagnetic"}, "notes_on_the_results": {"notes": ["In the calculated order, spins are parallel out to 3.08 Å, and opposed in half of the V–V pairs at 4.66 Å and in half at 5.58 Å. The real crystal's pattern can be another.", "It isn't an altermagnet, since a translation takes one spin's atoms to the other's, which makes the two spins' bands the same at every k-point. None of the orders that were searched is one.", "The remaining notes are on the crystal's structure and ground state.", "The crystal lies 34 meV per atom above another structure of this formula, one from OQMD in space group C2/m."]}}